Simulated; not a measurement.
{"formula": "MoB", "space_group": "Cmcm", "property": "electric field gradients and quadrupole couplings", "method": {"name": "r²SCAN", "program": "dft", "known_error": "In our tests on 74 crystals, 83 quadrupole couplings of various elements lay typically 10% from the measured ones, and within 25% four times in five, though small ones can be far off."}, "notes": ["The gradients are for atoms at rest. Vzz is the tensor's principal value of largest size. A coupling is the size of eQVzz/h, for the isotope's tabulated quadrupole moment Q (Stone, IAEA, INDC(NDS)-0833, 2021).", "The remaining notes are on the crystal's structure and ground state.", "A real form can lie above another if it is made at high pressure or temperature. DFT can also misrank two forms, as r²SCAN puts rutile above anatase, and hcp Co above bcc."], "caution": "Some of these results are doubtful; see the notes after them.", "structure": {"cell": {"a": 3.147, "b": 8.493, "c": 3.083}, "sites": [["Mo", "4c", 0, 0.1444, 0.25], ["B", "4c", 0, 0.4402, 0.25]], "relaxed_in": "r²SCAN", "starting_structure": "a calculated one from the Materials Project"}, "values": {"sites": {"Mo": {"Vzz_1e21_V_per_m2": 1.58, "asymmetry": 0.36, "isotope": "95Mo", "quadrupole_coupling_size_MHz": 0.84, "highest_NQR_line_MHz": 0.246}, "B": {"Vzz_1e21_V_per_m2": -0.18, "asymmetry": 0.43, "Vzz_axis": "along a", "isotope": "11B", "quadrupole_coupling_size_MHz": 0.181, "highest_NQR_line_MHz": 0.093}}}, "ground_state": {"method": "r²SCAN", "program": "dft", "energy_above_hull_meV_per_atom": 12, "magnetic_order": "none"}, "notes_on_the_results": {"notes": ["By Löwdin's projections, B's p orbital along the axis of Vzz holds 0.89 electrons, and the two across it 0.85 each on average. These counts move charge from anions to cations, so they compare only between sites with like neighbours, and to about 0.03 electron. So small an imbalance says little about the gradient.", "At Mo, a coarser mesh of k-points may change the gradient by up to a quarter, or by 0.04 × 10²¹ V/m² where it is small.", "The remaining notes are on the crystal's structure and ground state.", "The crystal lies 12 meV per atom above another structure of this formula, a measured one (COD 9008953) in space group I4_1/amd."]}, "run_times": {"this_property": ["r²SCAN single point with electric field gradients, 2 runs (4 atoms): 8 s (9,438 k-points) and 10 s (23,328 k-points) on 16 vCPUs (AMD EPYC).", "r²SCAN single point (4 atoms, 5,400 k-points): 20 s on 4 vCPUs (AMD EPYC).", "Together these used 6.1 vCPU-minutes."]}}